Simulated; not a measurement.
{"formula": "RbLaHgS3", "space_group": "Cmcm", "property": "band gap", "method": {"name": "HSE06, without phonons or spin–orbit coupling, but for the values that name the coupling", "program": "dft", "known_error": "In our tests on 150 semiconductors to which it gave 1 to 4 eV, HSE06 missed the measured gap by 0.3 eV on average, and was up to about 1 eV too narrow in ionic ones."}, "notes": ["The change that spin–orbit coupling makes to the gap is from HSE06 made self-consistent with it."], "structure": {"cell": {"a": 4.292, "b": 14.435, "c": 11.075}, "sites": [["Rb", "4c", 0, 0.2603, 0.25], ["La", "4a", 0, 0, 0], ["Hg", "4c", 0, 0.5482, 0.25], ["S", "4c", 0, 0.9367, 0.25], ["S", "8f", 0, 0.3701, 0.5532]], "relaxed_in": "r²SCAN+rVV10", "starting_structure": "a calculated one from the Alexandria database"}, "values": {"band_gap_eV": 2.79, "gap_type": "direct", "valence_top_at": "Γ", "conduction_bottom_at": "Γ", "least_direct_gap_eV": 2.79, "band_gap_with_spin_orbit_eV": 2.77, "least_direct_gap_with_spin_orbit_eV": 2.77}, "ground_state": {"method": "r²SCAN+rVV10", "program": "dft", "energy_above_hull_meV_per_atom": 16, "band_gap_eV": 2.16, "band_gap_with_spin_orbit_eV": 2.14, "magnetic_order": "none"}, "run_times": {"this_property": ["HSE06 single point with band energies (12 atoms, 24 k-points, bands at 4 k-points): 16 s on 16 vCPUs (Intel Xeon).", "HSE06 single point (12 atoms, 12 k-points): 8 s on 16 vCPUs (AMD EPYC).", "HSE06+SOC single point (12 atoms, 12 k-points): 48 s on 16 vCPUs (Intel Xeon).", "Together these used 19 vCPU-minutes."]}}